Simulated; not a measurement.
{"formula": "Cu3Pd13S7", "space_group": "R3m", "property": "relaxed structure and formation energy", "method": {"name": "r²SCAN", "program": "dft", "known_error": "On compounds other than oxides and halides in our tests, it missed measured formation enthalpies by 0.06 eV per atom and volumes by 1.6% on average. Its competing phases and elements may have used any of our builds. Put on one zero, their energies agreed within 0.13 meV per atom in nine of ten, but about one magnetic run in fifty ended in another state."}, "notes": ["A learned potential took the relaxation's first steps, and DFT finished it. No distortion of lower symmetry was looked for, except any that an order of spins or orbitals brings, so the crystal may be unstable against one.", "The hull is built from a list of measured and predicted phases of these elements, in the same method. Most of those were relaxed by a learned potential and then loosely by DFT, which in a few left the potential's cell as it was.", "In our tests the cohesive energies of 22 transition metals missed by 0.4 eV per atom on average, and a compound carries its elements' errors in proportion.", "The states at the Fermi level are averaged over about 0.1 eV.", "A label such as Pd1 counts that element's sites, in the structure's order.", "Our list of phases has no other structure of this formula, so none was compared.", "The relaxed crystal is itself among the listed phases, one from the Materials Project."], "values": {"formation_energy_eV_per_atom": -0.325, "energy_above_hull_meV_per_atom": 1, "cohesive_energy_eV_per_atom": 4.05, "band_gap_eV": 0.0, "states_at_fermi_level_per_eV_per_atom": 0.21, "unenhanced_sommerfeld_coefficient_mJ_per_K2_per_mol_of_atoms": 0.5, "density_g_per_cm3": 8.44, "volume_Å3_per_atom": 15.39, "magnetic_order": "none", "dimensions_of_bonding": 3, "is_polar": true, "nearest_neighbours_Å": {"Pd–S": 2.26, "Cu–S": 2.41}, "neighbours": {"Cu": "3 S (2 at 2.41 and 1 at 2.42 Å) and 4 Pd (1 at 2.71, 2 at 2.72 and 1 at 2.85 Å)", "Pd1": "3 S at 2.44 Å, 3 Pd at 2.80 Å and 3 Cu at 2.85 Å", "Pd2": "2 S at 2.26 and 2.35 Å (175° apart) and 5 Pd (2 at 2.77, 1 at 2.80 and 2 at 2.82 Å)", "Pd3 and Pd4": "2 S at 2.27 to 2.33 Å (173 to 175° apart), 1 Cu at 2.71 to 2.72 Å and 6 Pd at 2.77 to 3.09 Å", "S1": "3 Pd at 2.35 Å and 3 Cu at 2.42 Å [SPd₃Cu₃ trigonal prism]", "S2": "4 Pd (1 at 2.26 and 3 at 2.27 Å)", "S3": "4 Pd (3 at 2.33 and 1 at 2.44 Å) and 2 Cu at 2.41 Å [SPd₄Cu₂ trigonal prism]"}, "shortest_distances_of_other_pairs_Å": {"Cu–Cu": 2.96}, "lowest_mixture_of_other_formulas": [{"formula": "PdS", "space_group": "P4_2/m", "share_of_atoms": 0.406, "formation_energy_eV_per_atom": -0.467, "structure_is_from": "the Materials Project"}, {"formula": "Pd16S7", "space_group": "I-43m", "share_of_atoms": 0.333, "formation_energy_eV_per_atom": -0.315, "structure_is_from": "the Materials Project"}, {"formula": "PdCu", "space_group": "Pm-3m", "share_of_atoms": 0.261, "formation_energy_eV_per_atom": -0.124, "structure_is_from": "the Materials Project"}], "energy_above_that_mixture_meV_per_atom": 1}, "structure": {"cell": {"a": 12.665, "c": 7.645}, "sites": [["Cu", "9b", 0.078, 0.922, 0], ["Pd", "3a", 0, 0, 0.2976], ["Pd", "9b", 0.0821, 0.9179, 0.5784], ["Pd", "9b", 0.1937, 0.8063, 0.1231], ["Pd", "18c", 0.0279, 0.3919, 0.4677], ["S", "3a", 0, 0, 0.7758], ["S", "9b", 0.1664, 0.8336, 0.4094], ["S", "9b", 0.2313, 0.7687, 0.838]], "relaxed_in": "r²SCAN", "before_relaxation": {"source": "a calculated one from the Materials Project", "space_group": "R3m", "cell": {"a": 12.76, "c": 7.745}, "sites": [["Cu", "9b", 0.0773, 0.9227, 0], ["Pd", "3a", 0, 0, 0.3002], ["Pd", "9b", 0.0823, 0.9177, 0.5802], ["Pd", "9b", 0.1936, 0.8064, 0.1248], ["Pd", "18c", 0.0269, 0.3917, 0.4691], ["S", "3a", 0, 0, 0.7759], ["S", "9b", 0.1667, 0.8333, 0.4106], ["S", "9b", 0.2317, 0.7683, 0.8417]]}}, "notes_on_the_results": {"notes": ["Through its 3 S, Cu shares edges with 2 Cu and 1 Pd, and corners with 9 Pd. Through its 3 S, Pd1 shares edges with 3 Cu, and corners with 9 Pd (Pd–S–Pd 87 to 137°). Through its 2 S, Pd2 shares corners with 3 Cu and 5 Pd (Pd–S–Pd 83 to 140°). Through their 2 S, Pd3 and Pd4 each share corners with 2 Cu and 6 Pd (Pd–S–Pd 81 to 140°).", "The formation energy is relative to fcc Cu, fcc Pd (ferromagnetic in r²SCAN, unlike the real metal; the moments lower that metal by about 10 meV per Pd atom) and orthorhombic S₈.", "No lower state came from starting with parallel spins."]}, "run_times": {"relaxation_and_ground_state": ["The learned potential PET-MAD, first guess at the structure, which DFT may not use (23 atoms): 13 s on 4 vCPUs (Intel Xeon).", "r²SCAN single point, 5 runs (23 atoms): from 29 s (5×5×5 k-mesh, light settings) to 2.4 min (256 k-points) on 4 vCPUs, summing to 5.1 min.", "r²SCAN relaxation (23 atoms, 5×5×5 k-mesh, 6 steps): 19 s on 16 vCPUs (AMD EPYC).", "r²SCAN single point with band energies (23 atoms, 5×5×5 k-mesh, bands at 103 k-points): 4 s on one H100 GPU.", "Together these used 26 vCPU-minutes and 4 s of an H100."]}}